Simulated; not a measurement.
{"formula": "CoIn(BO3)2", "space_group": "R-3", "property": "relaxed structure and formation energy", "method": {"name": "r²SCAN+U (U = 2.3 eV on Co)", "program": "dft", "known_error": "On oxides and halides with a U in our tests, it missed measured formation enthalpies by 0.03 eV per atom and volumes by 1% on average. Its competing phases and elements may have used one too. Put on one zero, their energies agreed within 0.13 meV per atom in nine of ten, but about one magnetic run in fifty ended in another state."}, "notes": ["The hull is built from a list of measured and predicted phases of these elements, in the same method. Most of those were relaxed by a learned potential and then loosely by DFT, which in a few left the potential's cell as it was.", "The energies of the metals with a U, and of O₂, F₂ and Cl₂, each have a shift that is fitted to measured formation enthalpies.", "Our list of phases has no other structure of this formula, so none was compared.", "In a compound of low-spin Fe, Co or Ni without moments, the gap in r²SCAN+U can be too wide as well as too narrow."], "structure": {"cell": {"a": 4.638, "c": 14.679}, "sites": [["Co", "3a", 0, 0, 0], ["In", "3b", 0, 0, 0.5], ["B", "6c", 0, 0, 0.2599], ["O", "18f", 0.0247, 0.3846, 0.4101]], "relaxed_in": "r²SCAN+U (U = 2.3 eV on Co)", "before_relaxation": {"source": "a calculated one from the Alexandria database", "space_group": "P-1", "cell": {"a": 4.672, "b": 4.736, "c": 5.652, "alpha": 89.89, "beta": 66.15, "gamma": 61.98}, "sites": [["Co", "1a", 0, 0, 0], ["In", "1g", 0, 0.5, 0.5], ["B", "2i", 0.4982, 0.2458, 0.7719], ["O", "2i", 0.2057, 0.0336, 0.2299], ["O", "2i", 0.2133, 0.2219, 0.7683], ["O", "2i", 0.4891, 0.5382, 0.7558]]}}, "values": {"formation_energy_eV_per_atom": -2.125, "energy_above_hull_meV_per_atom": 29, "band_gap_eV": 2.96, "gap_is_direct": false, "least_direct_gap_eV": 2.99, "density_g_per_cm3": 5.31, "volume_Å3_per_atom": 9.11, "magnetic_order": "none", "dimensions_of_bonding": 3, "is_polar": false, "nearest_neighbours_Å": {"B–O": 1.37, "Co–O": 1.92, "In–O": 2.17}, "neighbours": {"Co": "6 O at 1.92 Å [CoO₆ octahedron]", "In": "6 O at 2.17 Å [InO₆ octahedron]", "B": "3 O at 1.37 Å", "O": "1 B at 1.37 Å, 1 Co at 1.92 Å (B–O–Co 121°) and 1 In at 2.17 Å"}, "shortest_distances_of_other_pairs_Å": {"Co–In": 3.63}, "lowest_mixture_of_other_formulas": [{"formula": "InBO3", "space_group": "R-3c", "share_of_atoms": 0.5, "formation_energy_eV_per_atom": -2.376, "structure_is_from": "the Materials Project"}, {"formula": "CoB4O7", "space_group": "Pbca", "share_of_atoms": 0.3, "formation_energy_eV_per_atom": -2.457, "structure_is_from": "the Materials Project"}, {"formula": "Co3O4", "space_group": "Fd-3m", "share_of_atoms": 0.175, "formation_energy_eV_per_atom": -1.309, "structure_is_from": "the Materials Project"}, {"formula": "O2", "share_of_atoms": 0.025}], "energy_above_that_mixture_meV_per_atom": 29}, "notes_on_the_results": {"notes": ["DFT reaches this structure both by itself and after a learned potential has taken the relaxation's first steps. No distortion of lower symmetry was looked for, except any that an order of spins or orbitals brings, so the crystal may be unstable against one.", "The crystal's relaxation began in space group P-1 with 10 atoms in the primitive cell, and ended within 0.03 Å of the higher symmetry of space group R-3.", "Through its 6 O, Co shares corners with 6 In and 6 B. Through its 6 O, In shares corners with 6 Co and 6 B. Through its 3 O, B shares corners with 3 Co and 3 In.", "The formation energy is relative to Co's fitted energy, tetragonal In, α-rhombohedral B and O₂'s fitted energy.", "This is the lowest state found from five collinear starts. With the two compared states relaxed and with the full k-points, this state lies 142 meV per Co below parallel spins. Of the final runs with clear moments, the lowest is antiferromagnetic, with moments of up to 3.1 μB, and lies 135 meV per Co above the ground state.", "Occupations of the d shells' natural orbitals, out of 1 for each spin, with U = 2.3 eV on Co: Co, 1.00 × 3, 0.30 × 2 in both spins.", "A run that starts from free atoms' orbitals, with high parallel spins, ends instead in another insulating state with moments of 3.0 μB. That lies 47 meV per atom above the lowest state that a search of the orbitals finds, with both on a starting guess that a learned potential had relaxed and DFT hadn't.", "The band gap is indirect, from a point near k = (0.51, −0.23, 0.76) to a point near k = (0.43, −0.29, 0.96). The least direct gap lies at a point near k = (0.47, −0.24, 0.8). Here k is in the reciprocal axes of the conventional cell."]}, "run_times": {"relaxation_and_ground_state": ["The learned potential PET-OMat, first guess at the structure, which DFT may not use (10 atoms): 8 s on 4 vCPUs (AMD EPYC).", "r²SCAN+U single point, 12 runs (10 atoms): from 7 s (100 k-points, light settings) to 21 s (100 k-points, spin-polarised) on 4 vCPUs (AMD EPYC), summing to 2.8 min.", "r²SCAN+U single point, 14 runs (spin-polarised): from 7 s (20 atoms, 48 k-points, light settings) to 19 s (20 atoms, 216 k-points) on 16 vCPUs (AMD EPYC), summing to 2.6 min.", "r²SCAN+U search for the lowest filling of the orbitals, 4 runs (10 atoms, spin-polarised, light settings): from 39 s (3×3×3 k-mesh) to 2.5 min (36 k-points) on 4 vCPUs (AMD EPYC), summing to 5.9 min.", "r²SCAN+U relaxation, 11 runs: from 12 s (10 atoms, 100 k-points, 8 steps) to 38 s (10 atoms, 210 k-points, spin-polarised, 12 steps) on 16 vCPUs (AMD EPYC), summing to 3.7 min.", "r²SCAN+U single point with band energies, 3 runs (10 atoms, 448 k-points): from 8 s (bands at 135 k-points) to 14 s (bands at 375 k-points) on 16 vCPUs (AMD EPYC), summing to 30 s.", "Together these used 2.4 vCPU-hours."]}}